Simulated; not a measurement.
{"formula": "Sc2O3", "space_group": "Ia-3", "property": "point defect", "of": {"defect": "interstitial W"}, "method": {"name": "r²SCAN supercell at one k-point, searched from several starting structures in PBEsol, relaxed in VASP, given its energies by single points in our DFT code, corrected for its size, and set against HSE06's band edges, with VASP's changes of energy in a larger supercell of 160 atoms", "program": "VASP 6.6.1 for the supercells' structures, with our DFT code for their energies, our DFT code for the band edges and the permittivity, and pydefect 0.10.1 for the correction", "known_error": "Twenty-nine levels of Ti to Cu, nearly all in tetrahedral semiconductors, were 0.2 eV from measured ones on average, but both in gaps of over 3.5 eV were 0.8 too high; formation energies were 0.5 eV off for Schottky and Frenkel pairs, nearly all in halides, and a like calculation of neutral oxygen vacancies was 0.8 eV off; those tests had no larger supercell and no 4d or 5d guest. All those tests but the oxygen vacancies' had VASP's energies for the supercells, and not our DFT code's. The cells weren't relaxed again in our DFT code, which would usually change the energies only slightly. A capture's relaxation and emission peak are more sensitive to that."}, "notes": ["Spin–orbit coupling is left out, though it is strong in the 5d shell of W, so any level or spin that involves that shell is less sure.", "The remaining notes are on the crystal's structure and ground state.", "The gap in r²SCAN is typically 20 to 30% too narrow, by our tests."], "caution": "The crystal's structure or ground state is in some doubt; see the notes after the results.", "structure": {"cell": {"a": 9.836}, "sites": [["Sc", "8a", 0, 0, 0], ["Sc", "24d", 0.2859, 0, 0.25], ["O", "48e", 0.0955, 0.1415, 0.6312]], "relaxed_in": "r²SCAN", "starting_structure": "a measured one from the Crystallography Open Database"}, "values": {"host_band_gap_eV": 5.7, "stable_charges": [6, 5, 4, 3, 2, 1, 0], "further_charges_may_be_stable": true, "transition_levels": [{"charges": "+6/+5", "above_valence_band_eV": 1.61, "below_conduction_band_eV": 4.08}, {"charges": "+5/+4", "above_valence_band_eV": 2.0, "below_conduction_band_eV": 3.7}, {"charges": "+4/+3", "above_valence_band_eV": 2.38, "below_conduction_band_eV": 3.31}, {"charges": "+3/+2", "above_valence_band_eV": 2.92, "below_conduction_band_eV": 2.78}, {"charges": "+2/+1", "above_valence_band_eV": 3.09, "below_conduction_band_eV": 2.61}, {"charges": "+1/0", "above_valence_band_eV": 4.21, "below_conduction_band_eV": 1.49}], "formation_energy_with_fermi_level_at_valence_band_top_eV": {"+6": -9.7, "+5": -8.09, "+4": -6.09, "+3": -3.71, "+2": -0.79, "+1": 2.29, "0": 6.5}, "formation_energy_with_fermi_level_in_mid_gap_eV": 4.83, "growth_for_these_energies": {"favours_the_defect": "most", "chemical_potentials_from_elements_at_0_K_eV": {"W": 0.0}, "in_equilibrium_with": ["elemental W"]}, "unpaired_electrons": {"+6": 0, "+5": 1, "+4": 2, "+3": 3, "+2": null, "+1": 1, "0": 0}, "capture_of_a_carrier": {"charge_before": 2, "captures": "hole", "zero_phonon_line_eV": 2.92, "relaxation_energy_eV": null, "mean_phonon_energy_meV": null, "huang_rhys_factor": null, "classical_barrier_to_nonradiative_capture_eV": null, "emission_peak_if_radiative_eV": null, "emission_width_at_300_K_eV": null}}, "ground_state": {"method": "r²SCAN", "program": "our DFT code", "energy_above_hull_meV_per_atom": 0, "magnetic_order": "none"}, "notes_on_the_results": {"notes": ["Charges from +6 to 0 were calculated, in a supercell of 80 atoms whose images lie 9.8 Å apart. There, at one mean-value k-point, away from Γ, VASP relaxed 27 defect structures with PBEsol, and then, with r²SCAN, the best at each charge that the defect held. A relaxation stops, often at its first step in the second functional, once it is predicted to gain under 4 meV more in the first or 8 meV in the second, and that gain is counted. One that runs out of steps may have up to 50 meV left. The size correction (after Kumagai and Oba) uses a static permittivity of 15.6.", "Aligned by the mean electrostatic potential, HSE06's valence-band top lies 0.68 eV below r²SCAN's, and its conduction-band bottom 0.57 eV above r²SCAN's, whose gap is 4.45 eV with the supercell's settings. Unless it is said below, a deep level stays put while those edges move, so its depth changes by that edge's shift.", "The formation energies and levels are from single points in our DFT code with r²SCAN, at the same k-point, on the structures that VASP relaxed: the perfect cell's and the defect's at charges of +6, +5, +4, +3, +2, +1 and 0. The elements' energies are our DFT code's too, as the chemical potentials are. The structures, the spins, the orbitals that decide which states count, the changes in the larger supercell and the relaxation that follows a capture are VASP's. So are r²SCAN's own gap and band edges above, and the energy by which the perfect crystal traps a carrier, which therefore compares only roughly with the energies here.", "With r²SCAN, VASP also relaxed the states that are stable or nearly so in a larger supercell, of 160 atoms whose images lie 13.9 Å apart, and corrected them likewise. That changed their energies by −0.10 eV at +6, −0.06 eV at +5, −0.10 eV at +4, +0.01 eV at +3, −0.03 eV at +2, −0.03 eV at +1 and −0.05 eV at 0. The results include those changes, while the structures, the relaxation that follows a capture and any other state's energy are the first cell's. Counting from the valence-band top, the first cell alone gave (+6/+5) at 1.57 eV; (+5/+4) at 2.04 eV; (+4/+3) at 2.27 eV; (+3/+2) at 2.96 eV; (+2/+1) at 3.09 eV; (+1/0) at 4.22 eV. A still larger cell might move (+4/+3) by up to as much again, either way.", "At a charge of +4, with two unpaired electrons and 73% of the atoms' spin on one W, it has 6 O at 1.99 to 2.11 Å. At a charge of +3, with three unpaired electrons and 75% of the atoms' spin on one W, it has 6 O at 2.08 Å. At a charge of +5, with one unpaired electron and 70% of the atoms' spin on one W, it has 6 O at 1.94 to 2.03 Å. At a charge of +2, with two unpaired electrons and 75% of the atoms' spin on one W, it has 6 O at 2.12 Å. At a charge of +6, it has 6 O at 1.89 to 1.97 Å, and one Sc atom has moved 0.8 Å away from it.", "At a charge of +2 the defect can capture a hole from the valence-band top, which frees 2.92 eV. The energy that the atoms then give to phonons is too sensitive to the small forces that were left on the initial structure, so it isn't given, and nor is what follows from it. Any error in HSE06's gap passes into these energies. Transitions within W's own d or f shells weren't calculated. The hole is taken from its band's edge, though by this method it first traps itself in this crystal, by 0.44 eV, which would lower the zero-phonon line by as much.", "Where W has a partly filled d or f shell, its levels are less sure, since r²SCAN misplaces such a shell. The spin isn't settled, since in the first supercell, with no unpaired electrons the charge of +2 lies only about 0.12 eV higher than with two. No run was made at a negative charge, since the search stops where PBEsol shows no level of the defect's own for more electrons, so such a state isn't ruled out. At a charge of +6 the correction for the cell's size is 5.4 eV. It takes the charge as a point, and hasn't been tested here at so high a charge, so what rests on that state is less sure than usual.", "With the Fermi level less than 1.62 eV above the valence-band top its energy is below zero, so it would form until it had pushed the Fermi level back.", "The size correction reaches 5.4 eV in the first supercell, so the energy at a charge of +6, +5, +4 and +3 is less sure. The charge +2 is stable by only 0.09 eV, which is within this method's error, so it may not be stable at all. Its structure at a charge of +1 and 0 isn't described here, and may differ by bonds that are broken or made. Each charge's spin was chosen at a k-point that splits degenerate levels, and in PBEsol unless another came close there, so a higher one may be the true one. Only its likeliest places were calculated, so a lower one may have been missed. Only the nearest neighbours are listed, so longer bonds may be left out. HSE06 often makes so wide a gap too narrow, by a few tenths of an eV or, in the widest, by over 2 eV, so levels may lie further from one edge or both than is given, and one just inside the true gap may be missed. The edges' error also passes into the formation energies of charged states, and of those with a shallow or localised carrier.", "The functionals r²SCAN, HSE06 and DD-RSH-CAM agree that this defect can turn positive (a donor level), and that it is stable at a charge of +6, +5, +4, +3, +2, +1 and 0. A level counts here however deep it is, and needn't dope the crystal. Further charges may be stable in each. Of the levels that can be compared, (+5/+4) differs most: r²SCAN, HSE06 and DD-RSH-CAM put it 35%, 32% and 32% of the way up their gaps, and differ by 3% of the gap. These results aren't independent: each hybrid starts from r²SCAN's structures and spins and tries no other charge, and r²SCAN takes HSE06's band edges. The programs differ too, since r²SCAN's energies are our DFT code's and a hybrid's are VASP's, which can account for part of any disagreement. In r²SCAN, the two programs put this defect's levels up to 0.16 eV apart, or 2.8% of the gap.", "The remaining notes are on the crystal's structure and ground state.", "Only estimates put some other structures of this formula higher, so one may still be lower. They rest partly on a stored DFT result in ABINIT's r²SCAN, shifted by a fit to the scale of our DFT code's r²SCAN, and partly on a structure that a learned potential relaxed, and DFT didn't."]}, "run_times": {"this_property": ["Our DFT code, r²SCAN single point, 9 runs: from 9 s (40 atoms, 3×3×3 k-mesh) to 3.4 min (81 atoms, 1 k-point, spin-polarised, charged cell) on 4 vCPUs, summing to 7.2 min.", "Our DFT code, HSE06 single point with band energies (40 atoms, 3×3×3 k-mesh, bands at 3 k-points): 2.1 min on 16 vCPUs (AMD EPYC).", "Our DFT code, r²SCAN single point with band energies (40 atoms, 4×4×4 k-mesh, bands at 4 k-points): 6 s on 16 vCPUs (AMD EPYC).", "Our DFT code, r²SCAN DFPT Γ-point phonons, permittivity and Born charges with their ground state (40 atoms, 3×3×3 k-mesh, further k-points of its own for the field's response): 77 s on 16 vCPUs (AMD EPYC).", "pydefect, finite-size charge corrections, 41 runs: 2 to 4 s each on 4 vCPUs, summing to 94 s.", "Its runs, timed or not, include those on the perfect crystal, and any on an element, but not those behind its hull of competing phases."]}}